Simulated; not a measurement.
{"series": "Ions by the loss of NHMe from M(NHMe)4, in the gas", "what_changes": "the central atom, M", "about": "These values are gathered from the members' own records, and the series may have further members that aren't given here. A pair of members is compared in the methods that have both. The methods disagree on it if two put it in opposite orders, each by more than any stated margin, and it's otherwise too close to tell if one is within that margin. Signs are counted likewise. A percentage is null where the mean size is within the margin. Agreement between methods doesn't show that they're right.", "quantities": [{"quantity": "the threshold at 0 K of dissociative attachment, with the electron on what is lost, in eV", "methods_and_checks": ["A threshold is the least energy that an electron has to bring for the parts at rest, with no barrier or resonance calculated, and a negative one means that the step gives out energy. Single points in PySCF, in a triple-zeta basis with diffuse functions (quadruple zeta for CCSD(T)), on ωB97X-D3(BJ) structures, with a shared spin–orbit shift and, unless the value is vertical, zero-point energy. A member may never have been made. Each ion has the lowest form that any start reached. Other isomers weren't searched for, and may lie lower. Thresholds of attachment aren't checked against measurements."], "members": [{"member": "e⁻ + Ti(NHMe)4 → Ti(NHMe)3 + NHMe⁻", "ωB97M-V": 2.97, "PBE0-D3(BJ)": 3.08, "r²SCAN-D4": 3.19, "B2GP-PLYP-D3(BJ)": 3.29}, {"member": "e⁻ + Zr(NHMe)4 → Zr(NHMe)3 + NHMe⁻", "ωB97M-V": 3.56, "PBE0-D3(BJ)": 3.48, "r²SCAN-D4": 3.41, "B2GP-PLYP-D3(BJ)": 3.62}, {"member": "e⁻ + Hf(NHMe)4 → Hf(NHMe)3 + NHMe⁻", "ωB97M-V": 3.93, "PBE0-D3(BJ)": 3.82, "r²SCAN-D4": 3.76, "B2GP-PLYP-D3(BJ)": 3.96}, {"member": "e⁻ + V(NHMe)4 → V(NHMe)3 + NHMe⁻", "ωB97M-V": 2.66, "PBE0-D3(BJ)": 2.79, "r²SCAN-D4": 2.99, "B2GP-PLYP-D3(BJ)": 3.07}, {"member": "e⁻ + Ge(NHMe)4 → Ge(NHMe)3 + NHMe⁻", "ωB97M-V": 3.04, "PBE0-D3(BJ)": 2.96, "r²SCAN-D4": 2.78, "B2GP-PLYP-D3(BJ)": 3.08}, {"member": "e⁻ + Sn(NHMe)4 → Sn(NHMe)3 + NHMe⁻", "ωB97M-V": 2.35, "PBE0-D3(BJ)": 2.24, "r²SCAN-D4": 2.02, "B2GP-PLYP-D3(BJ)": 2.34}], "agreement": {"margin": 0.05, "all methods": {"on_each_member's_sign": {"agree": 6, "disagree": 0}, "on_each_pair's_order": {"agree": 13, "disagree": 2}}, "PBE0-D3(BJ) against ωB97M-V": {"on_each_member's_sign": {"agree": 6, "disagree": 0}, "on_each_pair's_order": {"agree": 14, "disagree": 1}, "mean_difference": -0.0233, "mean_absolute_difference_as_percent_of_the_mean_size": 3.3, "mean_absolute_difference_in_changes_between_members_as_percent_of_their_mean_size": 17.4}, "r²SCAN-D4 against ωB97M-V": {"on_each_member's_sign": {"agree": 6, "disagree": 0}, "on_each_pair's_order": {"agree": 13, "disagree": 2}, "mean_difference": -0.06, "mean_absolute_difference_as_percent_of_the_mean_size": 7.9, "mean_absolute_difference_in_changes_between_members_as_percent_of_their_mean_size": 44.6}, "B2GP-PLYP-D3(BJ) against ωB97M-V": {"on_each_member's_sign": {"agree": 6, "disagree": 0}, "on_each_pair's_order": {"agree": 13, "disagree": 1, "too_close_to_tell": 1}, "mean_difference": 0.142, "mean_absolute_difference_as_percent_of_the_mean_size": 4.7, "mean_absolute_difference_in_changes_between_members_as_percent_of_their_mean_size": 28.0}}}, {"quantity": "the threshold at 0 K of dissociative ionisation, in eV", "methods_and_checks": ["A threshold is the least energy that an electron has to bring for the parts at rest, with no barrier or resonance calculated, and a negative one means that the step gives out energy. Single points in PySCF, in a triple-zeta basis with diffuse functions (quadruple zeta for CCSD(T)), on ωB97X-D3(BJ) structures, with a shared spin–orbit shift and, unless the value is vertical, zero-point energy. A member may never have been made. Each ion has the lowest form that any start reached. Other isomers weren't searched for, and may lie lower. The check that follows covers only the members that are marked as within it. On 16 measured thresholds of dissociative ionisation (of halomethanes, three hydrides and three carbonyls), ωB97M-V is off by a mean of 0.25 eV (2.1%), which passes the limit of 3% that was set beforehand, as do its trends."], "members": [{"member": "e⁻ + Ti(NHMe)4 → Ti(NHMe)3⁺ + NHMe + 2 e⁻", "ωB97M-V": 9.3, "PBE0-D3(BJ)": 9.16, "r²SCAN-D4": 9.08, "B2GP-PLYP-D3(BJ)": 9.26}, {"member": "e⁻ + Zr(NHMe)4 → Zr(NHMe)3⁺ + NHMe + 2 e⁻", "ωB97M-V": 9.29, "PBE0-D3(BJ)": 9.11, "r²SCAN-D4": 9.02, "B2GP-PLYP-D3(BJ)": 9.29}, {"member": "e⁻ + Hf(NHMe)4 → Hf(NHMe)3⁺ + NHMe + 2 e⁻", "ωB97M-V": 9.73, "PBE0-D3(BJ)": 9.54, "r²SCAN-D4": 9.48, "B2GP-PLYP-D3(BJ)": 9.71}, {"member": "e⁻ + V(NHMe)4 → V(NHMe)3⁺ + NHMe + 2 e⁻", "ωB97M-V": 9.39, "PBE0-D3(BJ)": 9.24, "r²SCAN-D4": 9.1, "B2GP-PLYP-D3(BJ)": 9.29}, {"member": "e⁻ + Ge(NHMe)4 → Ge(NHMe)3⁺ + NHMe + 2 e⁻", "ωB97M-V": 9.08, "PBE0-D3(BJ)": 8.94, "r²SCAN-D4": 8.87, "B2GP-PLYP-D3(BJ)": 9.04}, {"member": "e⁻ + Sn(NHMe)4 → Sn(NHMe)3⁺ + NHMe + 2 e⁻", "ωB97M-V": 9.02, "PBE0-D3(BJ)": 8.85, "r²SCAN-D4": 8.78, "B2GP-PLYP-D3(BJ)": 8.96}], "agreement": {"margin": 0.05, "all methods": {"on_each_member's_sign": {"agree": 6, "disagree": 0}, "on_each_pair's_order": {"agree": 12, "disagree": 0, "too_close_to_tell": 3}}, "PBE0-D3(BJ) against ωB97M-V": {"on_each_member's_sign": {"agree": 6, "disagree": 0}, "on_each_pair's_order": {"agree": 14, "disagree": 0, "too_close_to_tell": 1}, "mean_difference": -0.162, "mean_absolute_difference_as_percent_of_the_mean_size": 1.7, "mean_absolute_difference_in_changes_between_members_as_percent_of_their_mean_size": 8.7}, "r²SCAN-D4 against ωB97M-V": {"on_each_member's_sign": {"agree": 6, "disagree": 0}, "on_each_pair's_order": {"agree": 13, "disagree": 0, "too_close_to_tell": 2}, "mean_difference": -0.247, "mean_absolute_difference_as_percent_of_the_mean_size": 2.7, "mean_absolute_difference_in_changes_between_members_as_percent_of_their_mean_size": 12.5}, "B2GP-PLYP-D3(BJ) against ωB97M-V": {"on_each_member's_sign": {"agree": 6, "disagree": 0}, "on_each_pair's_order": {"agree": 12, "disagree": 0, "too_close_to_tell": 3}, "mean_difference": -0.0433, "mean_absolute_difference_as_percent_of_the_mean_size": 0.5, "mean_absolute_difference_in_changes_between_members_as_percent_of_their_mean_size": 13.8}}}, {"quantity": "the threshold at 0 K of dissociative attachment, with the electron on what remains, in eV", "methods_and_checks": ["A threshold is the least energy that an electron has to bring for the parts at rest, with no barrier or resonance calculated, and a negative one means that the step gives out energy. Single points in PySCF, in a triple-zeta basis with diffuse functions (quadruple zeta for CCSD(T)), on ωB97X-D3(BJ) structures, with a shared spin–orbit shift and, unless the value is vertical, zero-point energy. A member may never have been made. Each ion has the lowest form that any start reached. Other isomers weren't searched for, and may lie lower. Thresholds of attachment aren't checked against measurements."], "members": [{"member": "e⁻ + Ti(NHMe)4 → Ti(NHMe)3⁻ + NHMe", "note": "The singlet of Ti(NHMe)3⁻ lies too close to its triplet to be sure of its spin.", "ωB97M-V": 3.5, "PBE0-D3(BJ)": 3.45, "r²SCAN-D4": 3.6, "B2GP-PLYP-D3(BJ)": 3.84}, {"member": "e⁻ + Zr(NHMe)4 → Zr(NHMe)3⁻ + NHMe", "ωB97M-V": 3.84, "PBE0-D3(BJ)": 3.7, "r²SCAN-D4": 3.63, "B2GP-PLYP-D3(BJ)": 3.79}, {"member": "e⁻ + Hf(NHMe)4 → Hf(NHMe)3⁻ + NHMe", "ωB97M-V": 4.12, "PBE0-D3(BJ)": 3.95, "r²SCAN-D4": 3.92, "B2GP-PLYP-D3(BJ)": 4.07}, {"member": "e⁻ + V(NHMe)4 → V(NHMe)3⁻ + NHMe", "ωB97M-V": 2.57, "PBE0-D3(BJ)": 2.66, "r²SCAN-D4": 2.99, "B2GP-PLYP-D3(BJ)": 3.07}, {"member": "e⁻ + Ge(NHMe)4 → Ge(NHMe)3⁻ + NHMe", "ωB97M-V": 1.76, "PBE0-D3(BJ)": 1.76, "r²SCAN-D4": 1.55, "B2GP-PLYP-D3(BJ)": 1.88}, {"member": "e⁻ + Sn(NHMe)4 → Sn(NHMe)3⁻ + NHMe", "ωB97M-V": 0.69, "PBE0-D3(BJ)": 0.66, "r²SCAN-D4": 0.45, "B2GP-PLYP-D3(BJ)": 0.72}], "agreement": {"margin": 0.05, "all methods": {"on_each_member's_sign": {"agree": 6, "disagree": 0}, "on_each_pair's_order": {"agree": 14, "disagree": 0, "too_close_to_tell": 1}}, "PBE0-D3(BJ) against ωB97M-V": {"on_each_member's_sign": {"agree": 6, "disagree": 0}, "on_each_pair's_order": {"agree": 15, "disagree": 0}, "mean_difference": -0.05, "mean_absolute_difference_as_percent_of_the_mean_size": 2.9, "mean_absolute_difference_in_changes_between_members_as_percent_of_their_mean_size": 7.2}, "r²SCAN-D4 against ωB97M-V": {"on_each_member's_sign": {"agree": 6, "disagree": 0}, "on_each_pair's_order": {"agree": 14, "disagree": 0, "too_close_to_tell": 1}, "mean_difference": -0.0567, "mean_absolute_difference_as_percent_of_the_mean_size": 8.4, "mean_absolute_difference_in_changes_between_members_as_percent_of_their_mean_size": 17.4}, "B2GP-PLYP-D3(BJ) against ωB97M-V": {"on_each_member's_sign": {"agree": 6, "disagree": 0}, "on_each_pair's_order": {"agree": 14, "disagree": 0, "too_close_to_tell": 1}, "mean_difference": 0.148, "mean_absolute_difference_as_percent_of_the_mean_size": 6.6, "mean_absolute_difference_in_changes_between_members_as_percent_of_their_mean_size": 16.5}}}]}